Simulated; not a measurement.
{"formula": "Ti6AuSn", "space_group": "Pm-3", "property": "plasma frequency and Fermi velocity", "method": {"name": "r²SCAN", "program": "The DFT code and BoltzTraP2 26.3.1", "known_error": "In our tests on 28 metals, its plasma frequencies missed the measured ones by 13% in the median and were mostly too high, most of all in the magnets Fe and FeSn, at 1.7 and 2.6 times the measured."}, "notes": ["BoltzTraP2 interpolated the bands from 325 irreducible k-points. The sums over the Fermi surface are at 300 K, without spin–orbit coupling, averaged over magnetic domains. The plasma frequency is Drude's, unscreened. All electrons are taken to have one mean free path λ, which isn't calculated. Correlations that make electrons heavier are left out.", "These are the figures of the magnetic order that is given, and can change much with that order."], "caution": "The crystal's structure or ground state is in some doubt; see the notes after the results.", "structure": {"cell": {"a": 5.153}, "sites": [["Ti", "6f", 0.2431, 0, 0.5], ["Au", "1a", 0, 0, 0], ["Sn", "1b", 0.5, 0.5, 0.5]], "relaxed_in": "r²SCAN", "starting_structure": "a calculated one from the Open Quantum Materials Database"}, "values": {"plasma_frequency_eV": 1.78, "rms_fermi_velocity_1e5_m_per_s": 1.89, "resistivity_times_mean_free_path_1e-16_ohm_m2": 33.4}, "ground_state": {"method": "r²SCAN", "program": "dft", "energy_above_hull_meV_per_atom": 10, "magnetic_order": "antiferromagnetic"}, "notes_on_the_results": {"notes": ["On their own k-mesh, these sums have 0.58 states per eV and atom at the Fermi level.", "The remaining notes are on the crystal's structure and ground state.", "Only some starts reach its moments, and DFT often gives such a metal moments that the real one lacks, so this one's may not be real.", "In its magnetic order, a distortion strains the crystal by up to 0.2%, which is averaged out in the structure that is given."]}, "run_times": {"this_property": ["r²SCAN single point with band energies, 5 runs (16 atoms, 432 k-points, spin-polarised): from 54 s (bands at 325 k-points) to 2.0 min (bands at 320 k-points) on 16 vCPUs (AMD EPYC), summing to 6.4 min.", "BoltzTraP2, band interpolation and Boltzmann transport, 3 runs (16 atoms, 32 bands): from 6 s (63 irreducible k-points) to 9 s (325 irreducible k-points) on 4 vCPUs (AMD EPYC), summing to 22 s.", "Together these used 1.7 vCPU-hours."]}}